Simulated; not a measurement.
{"formula": "Gd2P3N7", "space_group": "P-42_1m", "property": "relaxed structure and formation energy", "method": {"name": "r²SCAN", "program": "dft", "known_error": "On compounds other than oxides and halides in our tests, it missed measured formation enthalpies by 0.06 eV per atom and volumes by 1.6% on average. Its competing phases and elements may have used any of our builds. Put on one zero, their energies agreed within 0.13 meV per atom in nine of ten, but about one magnetic run in fifty ended in another state."}, "notes": ["A learned potential took the relaxation's first steps, and DFT finished it. No distortion of lower symmetry was looked for, except any that an order of spins or orbitals brings, so the crystal may be unstable against one.", "The hull is built from a list of measured and predicted phases of these elements, in the same method. Most of those were relaxed by a learned potential and then loosely by DFT, which in a few left the potential's cell as it was.", "A label such as P1 counts that element's sites, in the structure's order.", "Our list of phases has no other structure of this formula, so none was compared.", "The gap in r²SCAN is typically 20 to 30% too narrow, by our tests.", "r²SCAN can choose the wrong magnetic order, or give one to a crystal that really has none."], "caution": "Some of these results are doubtful; see the notes after them.", "structure": {"cell": {"a": 7.401, "c": 5.074}, "sites": [["Gd", "4e", 0.1617, 0.6617, 0.4904], ["P", "2a", 0, 0, 0], ["P", "4e", 0.3583, 0.8583, 0.0315], ["N", "2c", 0, 0.5, 0.8312], ["N", "4e", 0.3582, 0.8582, 0.7219], ["N", "8f", 0.0822, 0.1645, 0.8156]], "relaxed_in": "r²SCAN", "before_relaxation": {"source": "a guess, made by putting other elements into another crystal's structure, and relaxing or resizing it with learned potentials", "space_group": "P-42_1m", "cell": {"a": 7.393, "c": 5.067}, "sites": [["Gd", "4e", 0.1615, 0.6615, 0.4899], ["P", "2a", 0, 0, 0], ["P", "4e", 0.3579, 0.8579, 0.0309], ["N", "2c", 0, 0.5, 0.8338], ["N", "4e", 0.3574, 0.8574, 0.721], ["N", "8f", 0.0827, 0.1644, 0.8164]]}}, "values": {"formation_energy_eV_per_atom": -1.271, "energy_above_hull_meV_per_atom": 0, "cohesive_energy_eV_per_atom": 5.58, "band_gap_eV": 3.57, "gap_is_direct": false, "least_direct_gap_eV": 3.69, "density_g_per_cm3": 6.04, "volume_Å3_per_atom": 11.58, "magnetic_order": "antiferromagnetic", "kind_of_order_is_decided_in_this_method": false, "net_moment_μB_per_formula_unit": 0.0, "dimensions_of_bonding": 3, "is_polar": false, "nearest_neighbours_Å": {"P–N": 1.57, "Gd–N": 2.37}, "neighbours": {"Gd": "8 N at 2.37 to 2.76 Å [distorted GdN₈ square antiprism]", "P1": "4 N at 1.65 Å", "P2": "4 N (1 at 1.57, 1 at 1.64 and 2 at 1.69 Å)", "N1": "2 P at 1.64 Å (130° apart) and 2 Gd at 2.42 Å", "N2": "1 P at 1.57 Å and 3 Gd (1 at 2.37 and 2 at 2.50 Å)", "N3": "2 P at 1.65 and 1.69 Å (117° apart) and 2 Gd at 2.45 and 2.76 Å"}, "shortest_distances_of_other_pairs_Å": {"Gd–Gd": 3.39}, "lowest_mixture_of_other_formulas": [{"formula": "P3N5", "space_group": "C2/c", "share_of_atoms": 0.667, "formation_energy_eV_per_atom": -0.421, "structure_is_from": "the Materials Project"}, {"formula": "GdN", "space_group": "Fm-3m", "share_of_atoms": 0.333, "formation_energy_eV_per_atom": -1.779, "structure_is_from": "the Materials Project"}], "energy_above_that_mixture_meV_per_atom": -397}, "notes_on_the_results": {"notes": ["Through its 8 N, Gd shares a face with 1 Gd, edges with 4 Gd and 3 P, and corners with 7 P. Through its 4 N, P1 shares corners with 8 Gd and 4 P (P–N–P 117°). Through its 4 N, P2 shares edges with 3 Gd, and corners with 3 Gd and 3 P (P–N–P 117 to 130°).", "The formation energy is relative to ferromagnetic hcp Gd, black P (measured enthalpies usually start from red P or else from white P, which lies higher) and N₂ molecules.", "The relaxed crystal is itself among the listed phases, one built by analogy with a form of Ho₂P₃N₇.", "The magnetic order is undecided, since the lowest states are too close to rank with confidence.", "The gap depends on the order: in r²SCAN and on the same k-points, another state, with a net moment of 7.0 μB per formula unit, has a gap that is 0.09 eV narrower.", "The band gap is indirect, from A to Γ. The least direct gap lies at A."]}, "run_times": {"relaxation_and_ground_state": ["The learned potential PET-OMat, first guess at the structure, which DFT may not use (24 atoms): 8 s on 4 vCPUs (AMD EPYC).", "r²SCAN single point, 6 runs (24 atoms, spin-polarised): from 22 s (45 k-points, light settings) to 35 s (54 k-points, light settings) on 4 vCPUs (Intel Xeon), summing to 2.7 min.", "r²SCAN single point, 12 runs (spin-polarised): from 9 s (48 atoms, 3×3×3 k-mesh, light settings) to 28 s (24 atoms, 144 k-points) on 16 vCPUs (Intel Xeon), summing to 3.1 min.", "r²SCAN relaxation (24 atoms, 45 k-points, spin-polarised, 6 steps): 14 s on 16 vCPUs (Intel Xeon).", "r²SCAN single point with band energies, 2 runs (24 atoms, 144 k-points, spin-polarised): 29 s (bands at 19 k-points) and 36 s (bands at 55 k-points) on 16 vCPUs (Intel Xeon).", "Together these used 81 vCPU-minutes."]}}